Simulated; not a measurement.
{"series": "The ions of SiMeₙ(NMe2)2, in the gas", "what_changes": "the number of Me ligands, n", "about": "These values are gathered from the members' own records, and the series may have further members that aren't given here. A pair of members is compared in the methods that have both. The methods disagree on it if two put it in opposite orders, each by more than any stated margin, and it's otherwise too close to tell if one is within that margin. Signs are counted likewise. A percentage is null where the mean size is within the margin. Agreement between methods doesn't show that they're right.", "quantities": [{"quantity": "the vertical ionisation energy, in eV", "methods_and_checks": ["Single points in PySCF, in a triple-zeta basis with diffuse functions (quadruple zeta for CCSD(T)), on ωB97X-D3(BJ) structures, with a shared spin–orbit shift and, unless the value is vertical, zero-point energy. A member may never have been made. The check that follows covers only the members that are marked as within it. On 58 measured vertical ionisation energies of main-group molecules (all closed-shell, and mostly halides, hydrides and organics), ωB97M-V is off by a mean of 0.14 eV (1.3%), which passes the limit of 3% that was set beforehand, as do its trends."], "members": [{"member": "Si(NMe2)2", "ωB97M-V": 7.79, "PBE0-D3(BJ)": 7.54, "r²SCAN-D4": 7.37, "B2GP-PLYP-D3(BJ)": 7.69, "CCSD(T)": 7.81}, {"member": "SiMe(NMe2)2", "ωB97M-V": 6.3, "PBE0-D3(BJ)": 6.38, "r²SCAN-D4": 6.31, "B2GP-PLYP-D3(BJ)": 6.3, "CCSD(T)": 6.33}, {"member": "SiMe2(NMe2)2", "ωB97M-V": 7.98, "PBE0-D3(BJ)": 7.57, "r²SCAN-D4": 7.3, "B2GP-PLYP-D3(BJ)": 7.97, "CCSD(T)": 8.07}], "agreement": {"margin": 0.05, "all methods": {"on_each_member's_sign": {"agree": 3, "disagree": 0}, "on_each_pair's_order": {"agree": 2, "disagree": 1}}, "PBE0-D3(BJ) against ωB97M-V": {"on_each_member's_sign": {"agree": 3, "disagree": 0}, "on_each_pair's_order": {"agree": 2, "disagree": 0, "too_close_to_tell": 1}, "mean_difference": -0.193, "mean_absolute_difference_as_percent_of_the_mean_size": 3.4, "mean_absolute_difference_in_changes_between_members_as_percent_of_their_mean_size": 29.2}, "r²SCAN-D4 against ωB97M-V": {"on_each_member's_sign": {"agree": 3, "disagree": 0}, "on_each_pair's_order": {"agree": 2, "disagree": 1}, "mean_difference": -0.363, "mean_absolute_difference_as_percent_of_the_mean_size": 5.0, "mean_absolute_difference_in_changes_between_members_as_percent_of_their_mean_size": 41.1}, "B2GP-PLYP-D3(BJ) against ωB97M-V": {"on_each_member's_sign": {"agree": 3, "disagree": 0}, "on_each_pair's_order": {"agree": 3, "disagree": 0}, "mean_difference": -0.0367, "mean_absolute_difference_as_percent_of_the_mean_size": 0.5, "mean_absolute_difference_in_changes_between_members_as_percent_of_their_mean_size": 6.0}, "CCSD(T) against ωB97M-V": {"on_each_member's_sign": {"agree": 3, "disagree": 0}, "on_each_pair's_order": {"agree": 3, "disagree": 0}, "mean_difference": 0.0467, "mean_absolute_difference_as_percent_of_the_mean_size": 0.6, "mean_absolute_difference_in_changes_between_members_as_percent_of_their_mean_size": 4.2}}}, {"quantity": "the adiabatic ionisation energy, in eV", "methods_and_checks": ["Single points in PySCF, in a triple-zeta basis with diffuse functions (quadruple zeta for CCSD(T)), on ωB97X-D3(BJ) structures, with a shared spin–orbit shift and, unless the value is vertical, zero-point energy. A member may never have been made. Each ion has the lowest form that any start reached. Other isomers weren't searched for, and may lie lower. The check that follows covers only the members that are marked as within it. On 34 measured adiabatic ionisation energies of main-group molecules (mostly small hydrides, halides and alkyls, and none of Ga, In, Sn or Zn), ωB97M-V is off by a mean of 0.16 eV (1.6%), which passes the limit of 3% that was set beforehand, as do its trends."], "members": [{"member": "Si(NMe2)2", "ωB97M-V": 7.56, "PBE0-D3(BJ)": 7.34, "r²SCAN-D4": 7.23, "B2GP-PLYP-D3(BJ)": 7.38, "CCSD(T)": 7.53}, {"member": "SiMe(NMe2)2", "ωB97M-V": 5.0, "PBE0-D3(BJ)": 5.2, "r²SCAN-D4": 5.23, "B2GP-PLYP-D3(BJ)": 5.04, "CCSD(T)": 5.09}, {"member": "SiMe2(NMe2)2", "ωB97M-V": 7.32, "PBE0-D3(BJ)": 7.01, "r²SCAN-D4": 6.81, "B2GP-PLYP-D3(BJ)": 7.18, "CCSD(T)": 7.35}], "agreement": {"margin": 0.05, "all methods": {"on_each_member's_sign": {"agree": 3, "disagree": 0}, "on_each_pair's_order": {"agree": 3, "disagree": 0}}, "PBE0-D3(BJ) against ωB97M-V": {"on_each_member's_sign": {"agree": 3, "disagree": 0}, "on_each_pair's_order": {"agree": 3, "disagree": 0}, "mean_difference": -0.11, "mean_absolute_difference_as_percent_of_the_mean_size": 3.7, "mean_absolute_difference_in_changes_between_members_as_percent_of_their_mean_size": 19.9}, "r²SCAN-D4 against ωB97M-V": {"on_each_member's_sign": {"agree": 3, "disagree": 0}, "on_each_pair's_order": {"agree": 3, "disagree": 0}, "mean_difference": -0.203, "mean_absolute_difference_as_percent_of_the_mean_size": 5.4, "mean_absolute_difference_in_changes_between_members_as_percent_of_their_mean_size": 28.9}, "B2GP-PLYP-D3(BJ) against ωB97M-V": {"on_each_member's_sign": {"agree": 3, "disagree": 0}, "on_each_pair's_order": {"agree": 3, "disagree": 0}, "mean_difference": -0.0933, "mean_absolute_difference_as_percent_of_the_mean_size": 1.8, "mean_absolute_difference_in_changes_between_members_as_percent_of_their_mean_size": 8.6}, "CCSD(T) against ωB97M-V": {"on_each_member's_sign": {"agree": 3, "disagree": 0}, "on_each_pair's_order": {"agree": 3, "disagree": 0}, "mean_difference": 0.03, "mean_absolute_difference_as_percent_of_the_mean_size": 0.8, "mean_absolute_difference_in_changes_between_members_as_percent_of_their_mean_size": 4.7}}}, {"quantity": "the peak of the total cross section for ionisation by electrons, in Å²", "methods_and_checks": ["The binary-encounter-Bethe (BEB) model, on PySCF's Hartree–Fock orbitals with its threshold moved to DFT's ionisation energy, or on G₀W₀'s levels from ωB97X-D3(BJ). Both have core potentials beyond Ne. On 13 measured peak cross sections of main-group molecules (etchants, CO2 and halides of Si, Ga, Ge and Sn), BEB on Hartree–Fock's levels is off by a mean of 1.54 Å² (20.6%), and it misses the limits that were set beforehand (20% in values, 50% in their differences, and 85% of those with the right sign). On those 13, BEB on G₀W₀'s levels is off by 22.7%, and misses the limits too. On 7 more (alcohols, oxides of nitrogen and C2H2), which are too few to judge, the two are off by 12.5% and 20.6%, or 16.1% and 19.5% with a rough value for SiMe4."], "members": [{"member": "Si(NMe2)2", "BEB on Hartree–Fock's levels": 18.7, "BEB on G₀W₀'s levels": 20.9}, {"member": "SiMe(NMe2)2", "BEB on Hartree–Fock's levels": 21.7, "BEB on G₀W₀'s levels": 24.4}, {"member": "SiMe2(NMe2)2", "BEB on Hartree–Fock's levels": 24.3, "BEB on G₀W₀'s levels": 27.3}], "agreement": {"BEB on G₀W₀'s levels against BEB on Hartree–Fock's levels": {"on_each_member's_sign": {"agree": 3, "disagree": 0}, "on_each_pair's_order": {"agree": 3, "disagree": 0}, "mean_difference": 2.63, "mean_absolute_difference_as_percent_of_the_mean_size": 12.2, "mean_absolute_difference_in_changes_between_members_as_percent_of_their_mean_size": 14.3}}}, {"quantity": "the mean static electronic polarisability, in Å³", "methods_and_checks": ["ωB97M-V without its VV10 term, in PySCF, with all electrons in x2c-TZVPPall and diffuse functions. The polarisability is the electronic part alone, from the dipole in small static fields. The check that follows covers only the members that are marked as within it. On 16 measured polarisabilities (of hydrides, halides, three metallocenes and OsO4), ωB97M-V is off by a mean of 0.31 Å³ (3.6%), which passes the limit of 6% that was set beforehand, as do its trends."], "members": [{"member": "Si(NMe2)2", "ωB97M-V": 15.3}, {"member": "SiMe(NMe2)2", "ωB97M-V": 17.4}, {"member": "SiMe2(NMe2)2", "ωB97M-V": 17.6}]}]}